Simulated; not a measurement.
{"formula": "Zr3SiO8", "space_group": "I-42m", "property": "point defect", "of": {"defect": "P on Si's site"}, "method": {"name": "HSE06 supercell at one k-point, with the atoms held where r²SCAN left them after a search in PBEsol, and corrected for its size", "program": "VASP 6.6.1, with our DFT code for the band gap and the permittivities, and pydefect 0.10.1 for the correction", "known_error": "Twenty donors' levels were 0.13 eV from measured ones on average, but the eight deeper than 0.1 eV were 0.3 off and the worst 1.2."}, "notes": ["Charges from +1 to −1 were calculated, in a supercell of 96 atoms whose images lie 9.9 Å apart. There, at one mean-value k-point, away from Γ, VASP relaxed eight defect structures with PBEsol, and then, with r²SCAN, the best at each charge that the defect held. A relaxation stops, often at its first step in the second functional, once it is predicted to gain under 4 meV more in the first or 8 meV in the second, and that gain is counted. One that runs out of steps may have up to 50 meV left. The size correction (after Kumagai and Oba) uses a static permittivity of 16 to 24 by axis.", "Only the nearest neighbours are listed, so longer bonds may be left out.", "The remaining notes are on the crystal's structure and ground state.", "The gap in r²SCAN is typically 20 to 30% too narrow, by our tests."], "caution": "Some of these results are doubtful; see the notes after them.", "structure": {"cell": {"a": 4.966, "c": 10.455}, "sites": [["Zr", "2a", 0, 0, 0], ["Zr", "4d", 0, 0.5, 0.25], ["Si", "2b", 0, 0, 0.5], ["O", "8i", 0.1893, 0.1893, 0.1613], ["O", "8i", 0.201, 0.201, 0.4161]], "relaxed_in": "r²SCAN", "starting_structure": "a calculated one from the Open Quantum Materials Database"}, "values": {"host_band_gap_eV": 5.66, "stable_charges": null, "transition_levels": [{"charges": "+1/0", "above_valence_band_eV": null, "below_conduction_band_eV": null}, {"charges": "0/-1", "above_valence_band_eV": null, "below_conduction_band_eV": null}]}, "ground_state": {"method": "r²SCAN", "program": "our DFT code", "energy_above_hull_meV_per_atom": 47, "magnetic_order": "none"}, "notes_on_the_results": {"notes": ["VASP then ran HSE06 on three of the defect's structures and on the perfect cell, with the atoms held. Those are the states that were stable in r²SCAN or might become so, and the hybrid hasn't tested any other charge. The valence-band top is the perfect cell's highest level, moved by r²SCAN's step from its k-point to the true top, and the gap of 5.7 eV is HSE06's by our DFT code.", "As the Fermi level rises through the gap, the defect's charge seems to go from +1 to 0, then −1. (+1/0) isn't settled: at a charge of 0, the study in r²SCAN, with self-interaction taken out, traps its electron, and the hybrid binds it less than that study does, and by under 0.6 eV if at all, on a structure from that study. Whatever that state's energy, the charges +1 and −1 cross 5.39 eV above the valence-band top and 0.26 eV below the conduction-band bottom, so the donor level is at least that deep. (0/−1) isn't settled: at a charge of 0, the study in r²SCAN, with self-interaction taken out, traps its electron, and the hybrid binds it less than that study does, and by under 0.6 eV if at all, on a structure from that study. The charge of −1 may not be stable at all, since the state at a charge of 0 may lie lower.", "Counting from the valence-band top, the study from r²SCAN's energies, in the same gap, has (+1/0) at 4.84 eV. That study's energy at a charge of 0 isn't plain r²SCAN's, whose self-interaction tends to spread a carrier. The trapped electron's energy is taken from its orbital, as calculated in the same structure without that carrier.", "At a charge of +1, it has 4 O at 1.56 Å, where Si had 4 O at 1.66 Å. At a charge of −1, it has 3 O at 1.63 to 1.67 Å, where Si had 4 O at 1.66 Å (of which 1 O is now 2.51 Å away).", "With self-interaction taken out, the study in r²SCAN traps an electron 0.81 eV from the conduction-band bottom, at a charge of 0. Methods can differ by half an eV or more on such a carrier, even on one structure.", "These further numbers aren't settled. A state at a charge of 0 isn't counted, since a carrier is bound less than in r²SCAN with its self-interaction taken out. If it is counted, then by HSE06's own states, at +1, 0 and −1, (+1/0) lies 0.44 eV below the conduction-band bottom, and (0/−1) lies 0.08 eV below the conduction-band bottom.", "No starting structure put a second electron into the first one's distortion, so a state with two may lie lower than any here, which would deepen its level or add one.", "HSE06 often makes so wide a gap too narrow, by a few tenths of an eV or, in the widest, by over 2 eV, so levels may lie further from one edge or both than is given, and one just inside the true gap may be missed."]}, "run_times": {"this_property": ["Our DFT code, r²SCAN single point (12 atoms, 75 k-points): 5 s on 4 vCPUs (Intel Xeon 6975P-C).", "Our DFT code, HSE06 single point with band energies (12 atoms, 75 k-points, bands at 4 k-points): 84 s on 16 vCPUs (AMD EPYC).", "Our DFT code, r²SCAN single point with band energies (12 atoms, 147 k-points, bands at 4 k-points): 6 s on 4 vCPUs (Intel Xeon 6975P-C).", "Our DFT code, r²SCAN DFPT Γ-point phonons, permittivity and Born charges with their ground state (12 atoms, 75 k-points, further k-points of its own for the field's response): 13 s on 16 vCPUs (AMD EPYC).", "pydefect, finite-size charge corrections, 14 runs: 2 to 5 s each on 4 vCPUs, summing to 39 s.", "Its runs, timed or not, include those on the perfect crystal, and the semilocal search for the defect's structures."]}}